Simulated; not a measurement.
{"material": "amorphous Zr₆₉B₃₁", "family": "amorphous metals", "design": {"base": "Zr", "second": "B", "second_percent": 31, "third": null, "third_percent": 0, "fourth": null, "fourth_percent": 0}, "nominal_atomic_percent": {"B": 31.0, "Zr": 69.0}, "method": "One cell of this glass, which learned potentials quenched from the melt and DFT then relaxed. One cell's values scatter about the glass's. So fast a quench leaves more disorder than a real glass has, and the composition may really crystallise or unmix. VASP then calculated the cells in r²SCAN at one k-point, without spin. A cell counts as relaxed if no force is over 0.15 eV/Å. For the moduli, our DFT code relaxed the atoms of this cell further, to a tolerance of 0.01 eV/Å, in r²SCAN at one k-point, at VASP's volume and with spin treated as in VASP. No atom moved by more than 0.14 Å. Our DFT code then relaxed the atoms again under each of six strains, at ±1%. A cell gives no moduli if an atom then moves by over 0.15 Å. One k-point is coarse for a metal, so a finer mesh could move the moduli either way. The moduli are Voigt's averages, an upper bound. Neighbours are counted within the mean of their solid-angle shells (but within 0.4 Å of the sum of their covalent radii for a pair of B or P with B, Si, P or Ge), and their means are over the atoms. The mean bond length averages each kind of bond's median. The formation energy is from the elements' crystals and molecules, whose runs had their own cutoff and k-meshes, with no correction.", "check_against_measurements": {"summary": "Against measurements on amorphous metals, this method's mean error, and its root-mean-square error in a change, were: density 3% high and 9% (31 cases); Young's modulus 9% low and 17% (58 cases, and 2 with no value). Over amorphous materials of all sorts, they were 1% high and 2% for 50 bond lengths, and 1% high and 13% for 53 coordination numbers. No formation energy or thermal conductivity was compared. Magnetisations were compared almost only for alloys rich in Fe, Co and Ni. The spins start parallel, so a dilute alloy can keep a moment here and really be no ferromagnet, as Co₄₅Y₅₅ did, with 0.12 T. Moduli for which DFT relaxed the atoms under strain, as here, weren't compared with measurements. In those that were, a learned potential proposed how the atoms shift, which relaxes them less fully, and so gives stiffer values. So this record's method is probably further below measured moduli, on average, than that comparison shows.", "properties": {"density": {"bar": "missed, with an error in a change of 9%, against a bar of 5.5% and 80% for predicting no change", "least_change_taken_as_resolved": "10%"}, "Young's modulus": {"bar": "unchecked", "least_change_taken_as_resolved": "22%"}}}, "atoms_in_the_cell": {"B": 32, "Zr": 71}, "density_g_per_cm3": 6.154, "youngs_modulus_gpa": 87.069, "mean_coordination": 11.359, "mean_bond_length_angstrom": 2.911, "formation_energy_ev_per_atom": -0.231, "bulk_modulus_gpa": 104.967, "shear_modulus_gpa": 31.97, "failures": [], "structure_from_the_learned_potential": {"cubic_cell_side_angstrom": 12.302, "positions_angstrom": {"B": [[5.98, 9.561, 8.128], [5.022, 10.597, 9.196], [10.022, 10.567, 12.262], [7.552, 1.004, 10.921], [9.886, 3.03, 1.724], [5.214, 0.044, 9.183], [6.37, 1.833, 6.407], [4.443, 1.107, 10.38], [0.555, 6.363, 1.48], [4.256, 4.841, 8.992], [9.472, 3.918, 9.478], [11.418, 7.02, 10.71], [2.804, 0.018, 3.914], [0.473, 6.715, 9.843], [6.744, 4.535, 12.258], [6.426, 7.646, 2.567], [10.436, 2.482, 9.79], [1.637, 2.046, 2.044], [4.237, 11.749, 4.493], [0.415, 5.237, 2.763], [4.912, 7.455, 3.327], [5.801, 0.602, 1.459], [6.188, 1.197, 10.002], [10.255, 1.686, 6.114], [1.909, 1.569, 3.866], [6.395, 11.344, 1.744], [10.768, 3.066, 5.184], [1.051, 2.834, 11.491], [9.548, 9.878, 5.066], [6.741, 3.323, 7.245], [0.299, 9.953, 4.018], [11.099, 9.284, 4.739]], "Zr": [[7.698, 6.444, 0.957], [9.835, 9.196, 10.308], [5.114, 5.303, 2.124], [3.683, 6.804, 5.431], [10.365, 9.773, 7.374], [6.028, 8.544, 10.362], [5.343, 3.984, 5.311], [0.77, 8.512, 6.173], [7.477, 3.427, 2.229], [4.762, 8.455, 1.007], [2.436, 3.994, 4.053], [1.88, 4.17, 0.918], [0.531, 1.685, 9.578], [2.545, 6.667, 8.821], [3.939, 1.94, 2.536], [7.36, 9.237, 6.085], [2.534, 4.249, 7.24], [10.846, 8.211, 0.499], [8.224, 0.511, 0.909], [8.089, 7.951, 8.392], [6.318, 0.817, 3.936], [10.959, 3.517, 7.623], [8.89, 8.241, 3.203], [8.499, 12.236, 6.248], [9.984, 7.24, 5.706], [0.143, 11.103, 11.688], [11.268, 11.697, 5.137], [1.61, 6.949, 11.812], [11.155, 6.788, 8.238], [8.232, 11.093, 3.443], [5.379, 11.667, 6.787], [2.76, 9.618, 4.036], [8.399, 5.105, 7.42], [7.484, 11.182, 9.188], [0.906, 12.106, 2.629], [9.076, 6.139, 10.609], [12.098, 2.951, 3.107], [3.673, 1.586, 5.618], [5.704, 9.705, 3.82], [0.539, 2.003, 5.96], [12.009, 7.518, 3.396], [1.374, 9.257, 1.449], [6.642, 4.315, 9.726], [7.855, 9.632, 0.546], [3.631, 9.233, 7.559], [11.939, 4.494, 10.447], [9.842, 5.01, 3.639], [11.635, 1.79, 0.401], [8.867, 3.147, 11.703], [2.511, 0.972, 12.125], [8.222, 1.967, 8.535], [4.831, 2.336, 8.281], [10.75, 10.6, 2.267], [2.591, 6.746, 2.653], [10.907, 5.123, 0.916], [5.498, 6.469, 7.734], [3.192, 9.504, 10.866], [6.937, 6.416, 4.592], [3.926, 11.334, 1.899], [2.957, 3.487, 10.351], [4.684, 5.861, 11.38], [9.758, 1.423, 3.558], [5.578, 11.607, 11.568], [9.867, 0.124, 10.673], [0.146, 5.24, 5.451], [2.881, 11.969, 9.071], [1.776, 11.49, 6.141], [0.632, 9.148, 9.382], [8.264, 3.056, 5.417], [5.593, 2.447, 12.107], [11.258, 0.178, 7.98]]}}, "structure_relaxed_by_dft": {"cubic_cell_side_angstrom": 12.256, "positions_angstrom": {"B": [[6.069, 9.513, 8.079], [5.106, 10.565, 9.066], [9.964, 10.77, 0.087], [7.528, 1.016, 10.862], [9.824, 2.99, 1.605], [5.251, 0.065, 9.114], [6.25, 1.964, 6.365], [4.434, 1.086, 10.309], [0.497, 6.434, 1.484], [4.133, 4.85, 9.063], [9.366, 3.854, 9.445], [11.189, 6.825, 10.939], [3.132, 0.195, 3.881], [11.958, 8.343, 10.655], [6.625, 4.528, 0.0], [6.374, 7.621, 2.496], [10.379, 2.426, 9.821], [1.275, 1.865, 1.068], [4.224, 11.437, 4.662], [0.315, 5.179, 2.719], [4.869, 7.419, 3.273], [5.621, 0.625, 1.383], [6.163, 1.255, 9.951], [10.339, 1.656, 6.014], [1.908, 1.355, 4.221], [6.341, 11.41, 1.872], [10.849, 3.033, 5.091], [1.052, 2.454, 11.675], [9.617, 9.896, 5.008], [6.663, 3.478, 7.201], [0.438, 9.946, 4.017], [11.194, 9.328, 4.757]], "Zr": [[7.612, 6.548, 0.817], [9.658, 9.125, 10.451], [5.127, 5.257, 2.067], [3.694, 6.68, 5.384], [10.349, 9.751, 7.385], [6.122, 8.499, 10.356], [5.399, 4.003, 5.12], [0.9, 8.394, 6.128], [7.482, 3.561, 2.251], [4.621, 8.337, 0.966], [2.476, 3.935, 4.419], [1.733, 4.227, 0.848], [0.505, 1.561, 9.574], [2.454, 6.791, 8.819], [3.431, 2.095, 2.32], [7.472, 9.169, 6.072], [2.256, 4.328, 7.527], [10.748, 8.163, 0.659], [8.115, 0.526, 0.882], [8.083, 7.843, 8.337], [5.972, 0.963, 3.792], [10.888, 3.407, 7.624], [8.844, 8.172, 3.267], [8.632, 12.151, 6.292], [10.091, 7.267, 5.761], [0.036, 10.681, 11.547], [11.335, 11.779, 5.028], [1.337, 6.834, 11.566], [11.428, 6.897, 8.531], [8.163, 11.233, 3.553], [5.616, 11.708, 6.75], [2.882, 9.257, 3.917], [8.518, 5.074, 7.359], [7.538, 11.133, 9.071], [1.076, 12.056, 2.54], [8.983, 6.068, 10.522], [0.101, 2.791, 3.037], [3.7, 1.478, 5.781], [5.804, 9.648, 3.823], [0.68, 2.075, 6.16], [12.042, 7.483, 3.441], [1.424, 9.114, 1.396], [6.604, 4.321, 9.716], [7.721, 9.632, 0.873], [3.82, 9.215, 7.241], [11.956, 4.334, 10.406], [9.892, 4.939, 3.626], [11.347, 1.52, 0.313], [8.742, 3.127, 11.641], [2.574, 0.493, 11.89], [8.095, 1.956, 8.471], [4.774, 2.462, 8.299], [10.711, 10.508, 2.398], [2.578, 6.5, 2.665], [10.865, 5.085, 0.803], [5.44, 6.235, 7.698], [3.271, 9.379, 10.628], [6.924, 6.413, 4.588], [3.934, 11.23, 1.947], [2.93, 3.384, 10.485], [4.499, 5.919, 11.303], [9.763, 1.551, 3.479], [5.611, 11.503, 11.454], [9.81, 0.075, 10.503], [0.094, 5.193, 5.475], [2.96, 12.002, 8.794], [1.828, 11.404, 5.878], [0.914, 9.59, 8.877], [8.265, 2.976, 5.423], [5.552, 2.381, 12.07], [11.288, 0.146, 7.888]]}}, "run_times": ["tight r²SCAN relaxation in our DFT code, 6 runs (97 to 103 atoms): 19 to 41 s each on 16 vCPUs (AMD EPYC).", "r²SCAN relaxations in our DFT code at a strain of each sign, 21 runs (97 to 103 atoms): 39 to 112 s each on 16 vCPUs (AMD EPYC, Intel Xeon)."]}